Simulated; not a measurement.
{"formula": "Tl2Cd2UO6", "space_group": "C2/m", "property": "spin–orbit splittings at the band edges", "method": {"name": "r²SCAN with spin–orbit coupling", "program": "dft", "known_error": "In our tests on 11 semiconductors with no atom heavier than tellurium, r²SCAN's split-off energies were typically 5% under the measured ones (in Carrier and Wei, arXiv:cond-mat/0403409), while its gaps are usually too narrow, and its spin splittings have had only one test against measurement (Sakano et al., arXiv:1205.3005)."}, "notes": ["The bands, and so the gap, were made self-consistent with spin–orbit coupling, with no atom moved.", "The crystal has an inversion, which with time reversal keeps every level twofold, so no band's spins are split.", "Coordinates of k are in the reciprocal axes of the conventional cell.", "The remaining notes are on the crystal's structure and ground state.", "Where empty 5f levels set the gap, that in r²SCAN can be far narrower than a hybrid functional's, and we haven't tested it against measurement.", "With spin–orbit coupling a gap in r²SCAN is usually too narrow, so it needn't be nearer the real one than the gap without."], "values": {"r²SCAN_gap_without_the_coupling_eV": 1.53, "r²SCAN_gap_with_the_coupling_eV": 1.4, "valence_top_at": "Γ", "conduction_bottom_at": "zone-boundary point k = (0, 0, 0.5)", "valence_spin_splitting_meV": 0, "valence_spin_splitting_coefficient_α_eV_Å": 0, "conduction_spin_splitting_meV": 0, "conduction_spin_splitting_coefficient_α_eV_Å": 0}, "structure": {"cell": {"a": 5.901, "b": 10.017, "c": 6.861, "beta": 108.79}, "sites": [["Tl", "4g", 0, 0.1752, 0], ["Cd", "4h", 0, 0.3365, 0.5], ["U", "2c", 0, 0, 0.5], ["O", "4i", 0.2343, 0, 0.3202], ["O", "8j", 0.2111, 0.1528, 0.6756]], "relaxed_in": "r²SCAN", "starting_structure": "a calculated one from the Alexandria database"}, "ground_state": {"method": "r²SCAN", "program": "dft", "energy_above_hull_meV_per_atom": 87, "magnetic_order": "none"}, "notes_on_the_results": {"notes": ["Without the coupling, neither edge is a threefold level that lies clear of the other bands, so no split-off energy is given."]}, "run_times": {"this_property": ["r²SCAN+SOC single point with band energies (11 atoms, 48 k-points, with a search for the band edges over many further k-points): 20 s on 16 vCPUs (Intel Xeon)."]}}